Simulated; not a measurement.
{"formula": "Ni4Ge3Si", "space_group": "P2_1/m", "property": "Bader charges", "method": {"name": "r²SCAN, with Bader's analysis of the density", "program": "our DFT code", "known_error": "In our tests on over 100 crystals, our DFT code's and VASP's mean charges of an element differed by 0.01 e in the median, and by about 0.3 e at most, in perchlorates, where our DFT code's match a calculation with all the electrons."}, "notes": ["Sites are numbered by element in the order of the structure's list, and are given only where an element's atoms differ by 0.05 e or more.", "A Bader charge is not an oxidation state: in a salt it's usually smaller, and in an alloy it also counts how the atoms share the space.", "Our own script averages the atoms' charges, and gives any maximum of the density on a bond between two like atoms of a non-metal or metalloid to those atoms.", "Electrons between the atoms, as in an electride, count as an atom's unless the density has a maximum there."], "values": {"mean_charges_e": {"Ni": -0.24, "Ge": 0.17, "Si": 0.46}, "charges_of_unlike_sites_e": {"Ni1": -0.3, "Ni2": -0.23, "Ni3": -0.22, "Ni4": -0.22}, "mean_basin_volumes_Å3": {"Ni": 11.9, "Ge": 14.4, "Si": 12.6}}, "structure": {"cell": {"a": 5.28, "b": 3.406, "c": 11.514, "beta": 90.03}, "sites": [["Ni", "2e", 0.001, 0.25, 0.0984], ["Ni", "2e", 0.482, 0.25, 0.1567], ["Ni", "2e", 0.502, 0.25, 0.6577], ["Ni", "2e", 0.9933, 0.25, 0.5986], ["Ge", "2e", 0.3103, 0.25, 0.4579], ["Ge", "2e", 0.3122, 0.25, 0.9554], ["Ge", "2e", 0.8114, 0.25, 0.2903], ["Si", "2e", 0.8144, 0.25, 0.7921]], "relaxed_in": "r²SCAN", "starting_structure": "an ordered model of a disordered alloy, made by putting other elements into a structure from the Materials Project or the Crystallography Open Database and relaxing it with the learned potential PET-OMat"}, "ground_state": {"method": "r²SCAN", "program": "our DFT code", "energy_above_hull_meV_per_atom": 21, "magnetic_order": "none"}, "run_times": {"this_property": ["Our DFT code, r²SCAN single point with Bader charges (16 atoms, 420 k-points): 34 s on 16 vCPUs (AMD EPYC)."]}}